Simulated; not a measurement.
{"formula": "Ac3Si2S8I", "space_group": "C2/c", "property": "point defect", "of": {"defect": "I vacancy"}, "method": {"name": "DD-RSH-CAM supercell at one k-point, with the atoms held where r²SCAN+rVV10 left them after a search in PBEsol, and corrected for its size", "program": "VASP 6.6.1, with our DFT code for the band gap and the permittivities, and pydefect 0.10.1 for the correction", "known_error": "Seven anion vacancies' levels were 0.2 eV from measured ones on average."}, "notes": ["Charges from +1 to −1 were calculated, in a supercell of 84 atoms whose images lie 11.1 Å apart. There, at one mean-value k-point, away from Γ, VASP relaxed seven defect structures with PBEsol, and then, with r²SCAN+rVV10, the best at each charge that the defect held. A relaxation stops, often at its first step in the second functional, once it is predicted to gain under 4 meV more in the first or 8 meV in the second, and that gain is counted. One that runs out of steps may have up to 50 meV left. The size correction (after Kumagai and Oba) uses a static permittivity of 10.8 to 12.1 by axis.", "Only the nearest neighbours are listed, so longer bonds may be left out.", "The remaining notes are on the crystal's structure and ground state.", "The gap in r²SCAN+rVV10 is typically 20 to 30% too narrow, by our tests."], "structure": {"cell": {"a": 16.533, "b": 8.113, "c": 11.149, "beta": 98.15}, "sites": [["Ac", "4e", 0, 0.0891, 0.25], ["Ac", "8f", 0.1953, 0.3831, 0.6782], ["Si", "8f", 0.1599, 0.0374, 0.0304], ["S", "8f", 0.0702, 0.1467, 0.5416], ["S", "8f", 0.1457, 0.2379, 0.1461], ["S", "8f", 0.1515, 0.1042, 0.8459], ["S", "8f", 0.2223, 0.4313, 0.4146], ["I", "4e", 0, 0.5155, 0.25]], "relaxed_in": "r²SCAN+rVV10", "starting_structure": "a guess, made by putting other elements into another crystal's structure, and relaxing or resizing it with learned potentials"}, "values": {"host_band_gap_eV": 4.61, "stable_charges": [1, -1], "transition_levels": [{"charges": "+1/-1", "above_valence_band_eV": 3.48, "below_conduction_band_eV": 1.13}]}, "ground_state": {"method": "r²SCAN+rVV10", "program": "our DFT code", "energy_above_hull_meV_per_atom": 0, "magnetic_order": "none"}, "notes_on_the_results": {"notes": ["VASP then ran DD-RSH-CAM on three of the defect's structures and on the perfect cell, with the atoms held. Those are the states that were stable in r²SCAN or might become so, and the hybrid hasn't tested any other charge. The valence-band top is the perfect cell's highest level, moved by r²SCAN's step from its k-point to the true top, and the gap of 4.6 eV is DD-RSH-CAM's by our DFT code. These values leave out spin–orbit coupling, which narrows the ground state's gap by 0.08 eV. DD-RSH-CAM's share of exact exchange falls from 100% at short range to 20% at long range, which is the inverse of the crystal's electronic permittivity, and is half way between at 0.4 Å.", "As the Fermi level rises through the gap, the defect's charge goes from +1 to −1. (+1/−1) lies 3.48 eV above the valence-band top and 1.13 eV below the conduction-band bottom. It takes more than one electron at once (negative U), and there the charge 0 lies 0.50 eV higher.", "Counting from the valence-band top, the study from r²SCAN+rVV10's energies, in HSE06's gap of 4.0 eV, has (+1/−1) at 2.94 eV. That puts (+1/−1) 1.06 eV below HSE06's conduction-band bottom.", "At a charge of +1, its 3 nearest Ac (at first 3.46 to 3.53 Å away) move about 0.2 Å outwards, and its 8 nearest S (at first 3.61 to 4.02 Å away) move about 0.05 Å inwards. At a charge of −1, one S atom nearby moves 2.9 Å, into the empty site, and then has 2 Ac at 2.85 Å."]}, "run_times": {"this_property": ["Our DFT code, r²SCAN DFPT permittivity and Born charges with their ground state (28 atoms, 18 k-points, 144-point k-mesh for the field's response in a reduced basis): 18 min on 16 vCPUs (Intel Xeon).", "Our DFT code, RPA@r²SCAN dielectric matrix at one q-point with its ground state (28 atoms, 1 k-point, 3,088 empty bands, 100 eV screening cutoff): 2.5 min on 16 vCPUs (Intel Xeon).", "Our DFT code, DD-RSH-CAM single point (28 atoms, 9 k-points): 3.2 min on 32 vCPUs (Intel Xeon).", "Our DFT code, DD-RSH-CAM's screened stand-in single point with band energies (28 atoms, 9 k-points, bands at 1 k-point): 3.5 min on 32 vCPUs (Intel Xeon).", "Our DFT code, r²SCAN single point (28 atoms, 18 k-points): 1.7 min on 4 vCPUs (Intel Xeon).", "Our DFT code, r²SCAN single point (28 atoms, 64 k-points): 20 s on 16 vCPUs (AMD EPYC).", "Our DFT code, r²SCAN single point with band energies, 4 runs (28 atoms): from 19 s (18 k-points, bands at 24 k-points) to 1.9 min (18 k-points, bands at 50 k-points) on 16 vCPUs, summing to 3.4 min.", "Our DFT code, HSE06 single point with band energies (28 atoms, 9 k-points, bands at 1 k-point): 5.7 min on 32 vCPUs (Intel Xeon).", "Our DFT code, r²SCAN DFPT Γ-point phonons, permittivity and Born charges with their ground state (28 atoms, 18 k-points, 144-point k-mesh for the field's response in a reduced basis): 85 min on 16 vCPUs (Intel Xeon).", "pydefect, finite-size charge corrections, 10 runs: 2 to 4 s each on 4 vCPUs (Intel Xeon), summing to 23 s.", "Its runs, timed or not, include those on the perfect crystal, and the semilocal search for the defect's structures."]}}